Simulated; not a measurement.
{"formula": "PbMnH2Cl8", "space_group": "C2/m", "property": "relaxed structure and formation energy", "method": {"name": "r²SCAN+U+rVV10 (U = 1.7 eV on Mn)", "program": "dft", "known_error": "On molecular and organic crystals with hydrogen in our tests, none with a Hubbard U, it put 14 formation energies 0.1 eV per atom below their measured enthalpies, and made volumes 5% too small, on average. Its competing phases and elements may have used any of our builds. Put on one zero, their energies agreed within 0.13 meV per atom in nine of ten, but about one magnetic run in fifty ended in another state."}, "notes": ["The values with spin–orbit coupling rest on a further run, with no atom moved and the spins started along c. All the others leave it out. In our tests on four compounds of Pb, formation energies lay 0.12 eV per atom below measured enthalpies on average without the coupling, and 0.03 below with it.", "The hull is built from a list of measured and predicted phases of these elements, in the same method. Most of those were relaxed by a learned potential and then loosely by DFT, which in a few left the potential's cell as it was.", "The energies of the metals with a U, and of O₂, F₂ and Cl₂, each have a shift that is fitted to measured formation enthalpies.", "A label such as Cl1 counts that element's sites, in the structure's order.", "Through its 6 Cl, Pb shares edges with 2 Mn. Through its 6 Cl, Mn shares edges with 2 Pb.", "Our list of phases has no other structure of this formula, so none was compared.", "Its gap is called direct or indirect in the zone of the magnetic cell, which is twice as large as the crystal's primitive cell and folds its bands.", "In our tests on five chlorides and bromides, the gap in r²SCAN with a U was up to 1.5 eV too narrow.", "r²SCAN+U+rVV10 can choose the wrong magnetic order, or give one to a crystal that really has none."], "structure": {"cell": {"a": 10.005, "b": 7.105, "c": 7.83, "beta": 96.49}, "sites": [["Pb", "2a", 0, 0, 0], ["Mn", "2c", 0, 0, 0.5], ["H", "4i", 0.2679, 0, 0.7784], ["Cl", "4i", 0.2284, 0, 0.5311], ["Cl", "4i", 0.2961, 0, 0.9529], ["Cl", "8j", 0.0025, 0.2336, 0.7035]], "relaxed_in": "r²SCAN+U+rVV10 (U = 1.7 eV on Mn)", "before_relaxation": {"source": "a calculated one from the Alexandria database", "space_group": "P-1", "cell": {"a": 6.77, "b": 6.805, "c": 7.864, "alpha": 86.92, "beta": 86.99, "gamma": 79.65}, "sites": [["Pb", "1a", 0, 0, 0], ["Mn", "1b", 0, 0, 0.5], ["H", "2i", 0.2501, 0.2616, 0.219], ["Cl", "2i", 0.1819, 0.7995, 0.299], ["Cl", "2i", 0.2092, 0.8289, 0.7008], ["Cl", "2i", 0.2117, 0.2252, 0.457], ["Cl", "2i", 0.2771, 0.2871, 0.0452]]}}, "values": {"formation_energy_eV_per_atom": -0.903, "energy_above_hull_meV_per_atom": 54, "band_gap_eV": 1.04, "gap_is_direct": true, "least_direct_gap_eV": 1.04, "density_g_per_cm3": 3.29, "volume_Å3_per_atom": 23.04, "magnetic_order": "antiferromagnetic", "kind_of_order_is_decided_in_this_method": true, "net_moment_μB_per_formula_unit": 0.0, "formation_energy_with_spin_orbit_eV_per_atom": -0.877, "band_gap_with_spin_orbit_eV": 1.01, "dimensions_of_bonding": 1, "is_polar": false, "nearest_neighbours_Å": {"H–Cl": 1.36, "Mn–Cl": 2.27, "Pb–Cl": 2.86}, "neighbours": {"Pb": "6 Cl (4 at 2.86 and 2 at 3.03 Å) [PbCl₆ octahedron, angles 71 to 109°]", "Mn": "6 Cl (2 at 2.27 and 4 at 2.30 Å) [MnCl₆ octahedron]", "H": "1 Cl at 1.36 Å, facing 1 Cl at 1.93 Å (Cl–H···Cl 180°)", "Cl1": "1 H at 1.93 Å (bonded to another atom) and 1 Mn at 2.27 Å", "Cl2": "1 H at 1.36 Å and 1 Pb at 3.03 Å", "Cl3": "1 Mn at 2.30 Å and 1 Pb at 2.86 Å (Mn–Cl–Pb 98°)"}, "shortest_distances_of_other_pairs_Å": {"Pb–Mn": 3.91}, "lowest_mixture_of_other_formulas": [{"formula": "HCl", "space_group": "Cmc2_1", "share_of_atoms": 0.333, "formation_energy_eV_per_atom": -0.576, "structure_is_from": "the Materials Project"}, {"formula": "MnCl3", "space_group": "P-1", "share_of_atoms": 0.333, "formation_energy_eV_per_atom": -1.253, "structure_is_by_analogy": true}, {"formula": "PbCl2", "space_group": "Pnma", "share_of_atoms": 0.25, "formation_energy_eV_per_atom": -1.389, "structure_is_from": "the Materials Project"}, {"formula": "Cl2", "share_of_atoms": 0.083}], "energy_above_that_mixture_meV_per_atom": 54}, "notes_on_the_results": {"notes": ["DFT reaches this structure both by itself and after a learned potential has taken the relaxation's first steps. No distortion of lower symmetry was looked for, except any that an order of spins or orbitals brings, so the crystal may be unstable against one.", "The crystal's relaxation began in space group P-1 with 12 atoms in the primitive cell, and ended within 0.03 Å of the higher symmetry of space group C2/m.", "The strongest bonds, judged by their lengths, form chains, and the shortest contact between those is H–Cl at 3.12 Å. Between atoms other than H it is Cl–Cl at 3.48 Å.", "The formation energy is relative to fcc Pb, Mn's fitted energy, H₂ molecules and Cl₂'s fitted energy.", "Occupations of the d shells' natural orbitals, out of 1 for each spin, with U = 1.7 eV on Mn: Mn, majority 1.00 × 3, 0.64, 0.62 and minority 0.33, 0.31, 0.11, 0.10, 0.09."]}, "run_times": {"relaxation_and_ground_state": ["The learned potential PET-OMat, first guess at the structure, which DFT may not use (12 atoms): 12 s on 4 vCPUs (AMD EPYC).", "r²SCAN+U+rVV10 single point, 19 runs (spin-polarised): from 7 s (12 atoms, 96 k-points, light settings) to 35 s (12 atoms, 90 k-points, light settings) on 16 vCPUs, summing to 5.1 min.", "r²SCAN+U+rVV10 relaxation, 8 runs (spin-polarised): from 11 s (12 atoms, 72 k-points, 4 steps) to 41 s (24 atoms, 72 k-points, 2 steps) on 16 vCPUs, summing to 3.3 min.", "r²SCAN+U+rVV10 single point with band energies, 3 runs (24 atoms, spin-polarised): from 13 s (16 k-points, bands at 11 k-points) to 43 s (72 k-points, bands at 61 k-points) on 16 vCPUs, summing to 88 s.", "r²SCAN+U+rVV10+SOC single point with band energies (24 atoms, 16 k-points, bands at 11 k-points): 29 s on 16 vCPUs (Intel Xeon).", "Together these used 2.8 vCPU-hours."]}}